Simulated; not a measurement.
{"formula": "Au5Sn2Sb2", "space_group": "C2/m", "property": "Mössbauer parameters", "of": {"nucleus": "119Sn"}, "method": {"name": "r²SCAN+rVV10", "program": "dft", "known_error": "In our tests its isomer shifts missed 27 measured ones by 0.12 mm/s on average, and its splittings were typically a quarter off, and too large for tin(II)."}, "notes": ["The parameters are for atoms at rest. Velocities are for the γ ray of 23.87 keV. The splitting has the sign of eQVzz, for the excited level's tabulated quadrupole moment Q of −132 mb (Stone, IAEA, INDC(NDS)-0833, 2021).", "The isomer shift is against CaSnO₃ or SnO₂, from the density at the nucleus by a straight line that is fitted to the measured shifts of 27 sites. How well it ranks similar crystals hasn't been tested.", "Spin–orbit coupling is left out, which can move the gradients at and beside Au, Sn and Sb. In our tests it moved some heavy elements' by next to nothing, and Bi's in Bi₂Se₃ by over half."], "structure": {"cell": {"a": 14.663, "b": 4.444, "c": 8.874, "beta": 132.75}, "sites": [["Au", "2a", 0, 0, 0], ["Au", "4i", 0.1354, 0, 0.5381], ["Au", "4i", 0.364, 0, 0.9653], ["Sn", "4i", 0.3715, 0, 0.6537], ["Sb", "4i", 0.1161, 0, 0.8282]], "relaxed_in": "r²SCAN+rVV10", "starting_structure": "a calculated one from the Alexandria database"}, "values": {"sites": {"Sn": {"isomer_shift_mm_per_s": 2.45, "quadrupole_splitting_mm_per_s": 1.08, "Vzz_1e21_V_per_m2": -11.9, "asymmetry": 0.79, "Vzz_axis": "towards a neighbouring Au"}}}, "ground_state": {"method": "r²SCAN+rVV10", "program": "dft", "energy_above_hull_meV_per_atom": 116, "magnetic_order": "none"}, "notes_on_the_results": {"notes": ["By Löwdin's projections, Sn's valence shell holds 1.71 s and 2.66 p electrons, of which the p orbital along the axis of Vzz holds 1.03 electrons, and the two across it 0.82 each on average. These counts move charge from anions to cations, so they compare only between sites with like neighbours, and to about 0.03 electron. In our tests such counts followed large changes of a gradient, but not always those of about 10%. In a few test crystals an s electron was worth about +3.6 mm/s of shift, and a p electron −0.4."]}, "run_times": {"this_property": ["r²SCAN+rVV10 single point with electric field gradients, 2 runs (9 atoms): 27 s (980 k-points) and 33 s (2,304 k-points) on 16 vCPUs (AMD EPYC).", "r²SCAN+rVV10 single point (9 atoms, 432 k-points): 16 s on 16 vCPUs (AMD EPYC).", "Together these used 20 vCPU-minutes."]}}